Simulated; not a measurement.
{"material": "amorphous SiO₂/largely crystalline HfO₂ with an oxide layer of 50% Be and 50% V", "family": "dipole layers between amorphous silica and largely crystalline hafnia", "design": {"dopant": "V", "codopant": "Be", "share": 50}, "added_cations_1e14_per_cm2": {"Be": 3.63, "V": 3.63}, "method": "Learned potentials made this structure. NEP89 quenched the two films, and PET-MAD relaxed them, and then, with every mass set to 25 u, melted the middle of the stack at 5000 K, held it at 3200 K for 4.5 ps, cooled it to 1400 K in 9 ps and then to 100 K, and relaxed it. r²SCAN at 500 eV (PAW, Γ point, dipole correction) then relaxed it for up to 12 steps, towards 0.12 eV/Å. Atoms tagged 0 stayed where the potentials put them, and those tagged 2 moved as one body. The undoped stacks' and crystalline oxides' values were calculated beforehand in the DFT code, with the same PAW files. A threshold shift is the vacuum step of a blank, which is the same stack with a layer of HfO₂, less this stack's.", "check_against_measurements": "This method missed its check: for six elements, differences between mean shifts were 0.32 V off, where 0.25 was allowed and predicting no change gives 0.44. That supports a large change's direction, and not its size. The other quantities are unchecked. No measured shift was compared for Be. No measured shift was compared for V.", "limits": "There is no silicon channel, gate metal or fixed charge, and the layer was put at the interface by hand. The potentials have no explicit long-range electrostatics. PET-MAD's energies favour large dipoles more than r²SCAN's do, so it probably exaggerates differences between layers. The slab's free faces can set its gap. The melt's height is fixed by an assumed volume for each oxide, which the added thickness mostly repeats.", "note": "This is one small glass. Its step scatters from glass to glass by 0.6 to 1.2 V, depending on the layer, so only the mean of many is a prediction. A state's shares are as the DFT code divides it among the atoms, and another division would give other shares.", "zero_of_the_shifts": "The blank only adds HfO₂ to HfO₂, which should shift nothing, yet its vacuum step lies 0.26 ± 0.05 V from that of the stack with no layer, for an unknown cause. So the zero of these shifts is unsure by about that much, and those from the blank were mostly more negative than the measured ones.", "threshold_shift_of_all_cells_V": {"mean": 0.004, "standard_error": 0.084, "cells": 123, "mean_from_the_stack_with_no_layer": 0.261}, "r2SCAN": {"vacuum_step_hafnia_less_silica_eV": -2.288, "slab_gap_eV": 1.968, "highest_filled_state_shares": {"O": 0.93, "Si": 0.03, "Hf": 0.0, "Be": 0.02, "V": 0.01}, "lowest_empty_state_shares": {"O": 0.26, "Si": 0.0, "Hf": 0.02, "Be": 0.01, "V": 0.71}, "threshold_shift_V": 0.873, "largest_force_left_eV_per_angstrom": 0.067, "dopants": {"Be": {"effective_coordination_number": 3.08, "oxygen_bond_angstrom": 1.565, "share_of_its_oxygens_on_Si": 0.17, "share_of_its_oxygens_on_Hf": 0.58}, "V": {"effective_coordination_number": 3.71, "oxygen_bond_angstrom": 1.699, "share_of_its_oxygens_on_Si": 0.27, "share_of_its_oxygens_on_Hf": 0.33}}, "Si_O_Si_bridges": 45, "oxygens_on_one_Si": 6, "O_O_bonds": 0}, "structure_from_the_learned_potentials": {"cell_angstrom": [10.5, 10.5, 29.0], "elements": "O O O O O Si Si O Si Si Si O Si Si O O O Si O Si Si O O Si Si Si O O O O O Si O O O O O O O O Si O O O Si O O O O O O O O Si O O O Si Si O Si Si Si O Si O Si O O O O O Hf O O O Hf O Hf O O O O O O O Hf O O O Hf Hf O O O O Hf O O O O O O Hf Hf O Hf O Hf O O Hf O O Hf Hf O O Hf O Hf O Hf O Hf O Hf O O Hf O Hf O O Hf O O O O O O O Hf Hf O Be O O O O O O Be V Be V Be V O O O O O O V O", "tags": "1010110000001111001011010011000100110011101000010101110010110100101101102112222212121122122122212121111111122221112221122112111222121212212112111111111111111111111111", "positions_angstrom": [[10.002, 7.383, 10.889], [6.463, 9.793, 5.355], [8.604, 5.776, 12.546], [7.145, 3.904, 5.736], [5.08, 2.854, 13.562], [9.25, 0.788, 9.086], [5.062, 9.721, 6.193], [4.737, 3.018, 6.279], [2.286, 0.317, 6.272], [1.471, 7.931, 7.541], [6.609, 5.971, 8.628], [3.157, 4.156, 8.009], [2.228, 5.519, 11.87], [9.758, 5.855, 11.434], [1.221, 8.201, 9.132], [3.294, 4.497, 12.564], [5.326, 6.929, 8.253], [5.747, 4.28, 6.47], [2.531, 6.96, 12.484], [3.699, 2.698, 7.468], [0.22, 8.751, 10.294], [4.94, 3.108, 11.022], [3.79, 0.089, 5.636], [4.829, 3.973, 12.384], [8.681, 3.822, 6.303], [6.807, 9.943, 8.622], [9.665, 9.861, 9.728], [5.959, 5.104, 12.543], [4.597, 8.189, 6.083], [6.177, 4.528, 8.021], [0.676, 4.201, 8.647], [3.995, 2.023, 10.251], [8.748, 3.639, 7.923], [8.982, 10.395, 5.416], [0.636, 5.225, 12.085], [6.571, 6.362, 10.199], [1.889, 9.407, 6.984], [8.011, 6.479, 7.907], [9.717, 2.175, 9.831], [7.607, 0.81, 9.019], [2.168, 4.13, 9.295], [4.516, 2.015, 8.687], [2.827, 4.091, 15.565], [9.978, 0.842, 7.632], [9.97, 1.032, 6.016], [5.452, 10.163, 7.732], [8.366, 7.775, 5.593], [2.496, 2.734, 10.126], [2.732, 6.909, 7.289], [1.01, 9.629, 11.418], [0.962, 0.732, 5.408], [1.111, 0.624, 14.332], [4.002, 0.588, 11.062], [2.298, 8.055, 13.656], [9.45, 2.54, 5.656], [2.49, 1.681, 7.146], [6.79, 7.642, 12.296], [7.912, 9.303, 5.934], [6.14, 7.847, 10.841], [6.763, 9.008, 9.913], [9.066, 6.73, 6.647], [7.114, 6.218, 13.009], [4.341, 6.862, 6.944], [4.889, 5.607, 6.039], [4.31, 9.769, 12.051], [9.337, 5.275, 5.966], [9.727, 3.689, 9.204], [4.639, 8.453, 11.114], [0.046, 7.358, 6.977], [2.465, 5.399, 10.259], [9.268, 4.822, 10.259], [7.828, 9.237, 7.567], [9.596, 9.362, 22.105], [5.149, 5.406, 16.263], [3.946, 4.088, 18.021], [0.209, 0.612, 21.826], [6.927, 7.611, 23.196], [5.776, 2.362, 23.636], [4.337, 2.36, 22.116], [2.968, 9.353, 23.578], [1.326, 7.67, 17.649], [0.524, 5.862, 23.642], [9.38, 4.133, 18.009], [5.777, 5.865, 23.636], [6.515, 0.67, 17.973], [9.337, 2.367, 19.922], [6.928, 4.112, 23.201], [2.967, 5.856, 23.59], [4.034, 9.342, 19.951], [0.209, 4.11, 21.829], [9.593, 2.362, 22.108], [2.718, 7.649, 19.452], [2.931, 0.61, 21.631], [5.456, 4.11, 21.82], [2.968, 2.352, 23.594], [4.052, 7.614, 18.025], [9.595, 5.862, 22.104], [4.031, 2.385, 19.989], [0.524, 2.359, 23.645], [0.656, 5.803, 16.062], [6.804, 2.34, 19.861], [4.012, 0.609, 18.046], [9.343, 7.644, 17.994], [5.371, 2.313, 18.364], [10.484, 5.936, 18.252], [6.826, 5.885, 19.768], [10.496, 9.388, 18.201], [5.458, 7.608, 21.81], [4.339, 5.858, 22.115], [2.934, 7.598, 21.63], [8.215, 2.366, 23.573], [7.887, 7.629, 19.483], [6.771, 9.352, 19.675], [4.035, 5.83, 19.944], [1.676, 7.607, 23.215], [1.674, 4.107, 23.221], [8.184, 4.112, 21.617], [9.386, 10.366, 12.987], [5.382, 5.922, 18.251], [8.184, 0.616, 21.616], [6.925, 0.612, 23.199], [9.335, 5.882, 19.938], [2.758, 0.58, 19.523], [8.215, 9.362, 23.566], [2.695, 4.121, 19.547], [1.523, 2.255, 19.446], [7.866, 0.596, 19.525], [2.932, 4.1, 21.637], [0.525, 9.36, 23.643], [4.341, 9.358, 22.107], [9.262, 0.599, 18.035], [1.676, 0.608, 23.217], [1.05, 0.501, 17.228], [0.212, 7.612, 21.821], [7.918, 4.107, 19.513], [5.776, 9.362, 23.629], [8.216, 5.866, 23.568], [1.507, 9.432, 19.516], [8.186, 7.61, 21.614], [9.341, 9.365, 19.928], [2.629, 7.548, 15.133], [5.454, 0.612, 21.814], [10.444, 2.288, 18.174], [5.364, 9.357, 18.072], [0.414, 2.633, 15.982], [4.234, 4.149, 16.423], [6.965, 1.142, 14.939], [5.397, 9.526, 16.024], [1.379, 4.12, 17.824], [3.122, 9.363, 13.102], [7.015, 6.395, 14.576], [7.702, 9.088, 14.776], [0.96, 1.084, 15.751], [1.286, 4.161, 16.09], [1.674, 7.149, 16.187], [0.428, 10.068, 13.098], [6.413, 5.351, 15.413], [6.375, 9.921, 14.664], [0.692, 8.446, 13.764], [6.551, 7.582, 17.909], [4.972, 2.653, 16.272], [5.576, 10.064, 13.037], [7.073, 3.886, 15.168], [6.492, 4.064, 18.096], [6.083, 2.59, 14.947], [1.521, 5.892, 19.578]]}, "structure_after_r2SCAN": {"cell_angstrom": [10.5, 10.5, 29.0], "elements": "O O O O O Si Si O Si Si Si O Si Si O O O Si O Si Si O O Si Si Si O O O O O Si O O O O O O O O Si O O O Si O O O O O O O O Si O O O Si Si O Si Si Si O Si O Si O O O O O Hf O O O Hf O Hf O O O O O O O Hf O O O Hf Hf O O O O Hf O O O O O O Hf Hf O Hf O Hf O O Hf O O Hf Hf O O Hf O Hf O Hf O Hf O Hf O O Hf O Hf O O Hf O O O O O O O Hf Hf O Be O O O O O O Be V Be V Be V O O O O O O V O", "tags": "1010110000001111001011010011000100110011101000010101110010110100101101102112222212121122122122212121111111122221112221122112111222121212212112111111111111111111111111", "positions_angstrom": [[9.996, 7.384, 10.877], [6.463, 9.793, 5.355], [8.617, 5.78, 12.538], [7.145, 3.904, 5.736], [5.078, 2.876, 13.501], [9.247, 0.791, 9.08], [5.062, 9.721, 6.193], [4.737, 3.018, 6.279], [2.286, 0.317, 6.272], [1.471, 7.931, 7.541], [6.609, 5.971, 8.628], [3.157, 4.156, 8.009], [2.232, 5.563, 11.832], [9.766, 5.856, 11.421], [1.223, 8.199, 9.131], [3.31, 4.566, 12.542], [5.326, 6.929, 8.253], [5.747, 4.28, 6.47], [2.509, 7.023, 12.411], [3.699, 2.698, 7.468], [0.211, 8.744, 10.276], [4.937, 3.165, 10.982], [3.79, 0.089, 5.636], [4.834, 4.024, 12.346], [8.681, 3.822, 6.303], [6.807, 9.943, 8.622], [9.664, 9.862, 9.72], [5.964, 5.146, 12.538], [4.597, 8.189, 6.083], [6.177, 4.528, 8.021], [0.676, 4.201, 8.647], [3.996, 2.054, 10.241], [8.748, 3.639, 7.923], [8.982, 10.395, 5.416], [0.65, 5.243, 12.079], [6.573, 6.372, 10.198], [1.889, 9.407, 6.984], [8.011, 6.479, 7.907], [9.72, 2.173, 9.832], [7.606, 0.813, 9.018], [2.166, 4.137, 9.285], [4.516, 2.015, 8.687], [2.771, 4.15, 15.472], [9.978, 0.842, 7.632], [9.97, 1.032, 6.016], [5.452, 10.163, 7.732], [8.366, 7.775, 5.593], [2.493, 2.752, 10.13], [2.732, 6.909, 7.289], [1.002, 9.612, 11.409], [0.962, 0.732, 5.408], [1.019, 0.689, 14.239], [4.007, 0.623, 11.053], [2.317, 8.088, 13.615], [9.45, 2.54, 5.656], [2.49, 1.681, 7.146], [6.816, 7.671, 12.283], [7.912, 9.303, 5.934], [6.146, 7.856, 10.835], [6.764, 9.022, 9.918], [9.066, 6.73, 6.647], [7.136, 6.249, 12.998], [4.341, 6.862, 6.944], [4.889, 5.607, 6.039], [4.313, 9.8, 12.02], [9.337, 5.275, 5.966], [9.728, 3.683, 9.199], [4.645, 8.465, 11.114], [0.046, 7.358, 6.977], [2.462, 5.421, 10.228], [9.276, 4.817, 10.258], [7.828, 9.237, 7.567], [9.514, 9.445, 21.987], [5.114, 5.454, 16.157], [3.875, 4.165, 17.907], [0.127, 0.696, 21.707], [6.846, 7.695, 23.078], [5.694, 2.445, 23.517], [4.255, 2.443, 21.998], [2.886, 9.437, 23.46], [1.269, 7.739, 17.528], [0.442, 5.946, 23.523], [9.319, 4.216, 17.89], [5.695, 5.949, 23.517], [6.448, 0.749, 17.872], [9.27, 2.448, 19.798], [6.847, 4.196, 23.083], [2.885, 5.94, 23.471], [3.957, 9.425, 19.837], [0.128, 4.194, 21.71], [9.512, 2.446, 21.99], [2.645, 7.728, 19.332], [2.849, 0.694, 21.512], [5.375, 4.193, 21.701], [2.886, 2.436, 23.476], [3.984, 7.688, 17.921], [9.513, 5.946, 21.986], [3.954, 2.47, 19.877], [0.443, 2.443, 23.527], [0.602, 5.88, 15.93], [6.735, 2.418, 19.759], [3.944, 0.691, 17.944], [9.279, 7.724, 17.872], [5.305, 2.39, 18.269], [10.418, 6.016, 18.125], [6.755, 5.964, 19.652], [10.433, 9.47, 18.076], [5.376, 7.692, 21.692], [4.258, 5.942, 21.997], [2.852, 7.681, 21.511], [8.134, 2.449, 23.455], [7.824, 7.707, 19.359], [6.707, 9.43, 19.568], [3.96, 5.906, 19.828], [1.595, 7.691, 23.096], [1.593, 4.19, 23.103], [8.102, 4.195, 21.498], [9.324, 10.267, 12.928], [5.313, 6.0, 18.141], [8.102, 0.7, 21.498], [6.843, 0.696, 23.08], [9.266, 5.967, 19.813], [2.68, 0.664, 19.403], [8.134, 9.446, 23.448], [2.621, 4.2, 19.425], [1.449, 2.337, 19.326], [7.802, 0.678, 19.406], [2.85, 4.183, 21.519], [0.444, 9.443, 23.524], [4.259, 9.442, 21.989], [9.192, 0.68, 17.913], [1.595, 0.691, 23.098], [0.99, 0.599, 17.122], [0.13, 7.696, 21.702], [7.858, 4.186, 19.394], [5.695, 9.445, 23.51], [8.134, 5.949, 23.45], [1.435, 9.514, 19.389], [8.104, 7.693, 21.495], [9.278, 9.448, 19.806], [2.669, 7.532, 15.07], [5.373, 0.695, 21.696], [10.382, 2.366, 18.049], [5.297, 9.436, 17.98], [0.339, 2.716, 15.85], [4.192, 4.205, 16.323], [6.974, 1.175, 14.911], [5.338, 9.591, 15.94], [1.316, 4.198, 17.695], [3.128, 9.407, 13.076], [7.054, 6.43, 14.564], [7.659, 9.099, 14.718], [0.898, 1.178, 15.645], [1.22, 4.236, 15.958], [1.624, 7.204, 16.074], [0.379, 10.061, 13.055], [6.401, 5.378, 15.345], [6.357, 9.969, 14.611], [0.713, 8.475, 13.787], [6.482, 7.661, 17.803], [4.93, 2.718, 16.181], [5.586, 10.117, 12.99], [7.069, 3.916, 15.102], [6.434, 4.138, 17.996], [6.077, 2.619, 14.884], [1.446, 5.97, 19.456]]}, "run_times": ["melt and quench of 2 cells with the learned potential PET-MAD, 64 runs (166 atoms): 1,975 to 5,824 s each on 4 vCPUs (AMD EPYC, Intel Xeon).", "r²SCAN relaxation, 127 runs (166 atoms): 112 to 1,187 s each on 16 vCPUs (AMD EPYC, Intel Xeon).", "HSE06 single point, 4 runs (166 atoms): 580 to 856 s each on 16 vCPUs (AMD EPYC, Intel Xeon)."]}